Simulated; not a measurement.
{"formula": "Ru2MnGe", "space_group": "Fm-3m", "property": "relaxed structure and ground state", "method": {"name": "r²SCAN0", "program": "dft", "in_general": "The crystal is relaxed with density functional theory in a plane-wave PAW code, using r²SCAN0, a hybrid of r²SCAN with a quarter of exact exchange, with spin. DFT starts from a learned potential's guess (PET-MAD or PET-OMat) where that lies near the starting structure, and from the starting structure too where the guess goes far. A few collinear magnetic orders are tried wherever a moment survives, and the relaxation keeps the starting symmetry unless such an order lowers it. All this is at 0 K, for perfectly ordered crystals, without zero-point energy, spin–orbit coupling, a Hubbard U or long-range dispersion forces. Here r²SCAN relaxes each crystal first and searches its magnetic orders. r²SCAN0 then relaxes it again on a coarser k-mesh, and its energy is corrected to the usual mesh by the change that r²SCAN shows between the two. In HSE06, where we tested it, that leaves an error of about 2 meV per atom in an insulator, and up to 20 in a metal. Where both functionals give a crystal no moments and a gap of over 0.15 eV, and r²SCAN shows that the coarser mesh displaces its structure, that is corrected in the same way.", "caveats": ["In a magnetic alloy or element, r²SCAN0 has several states of the d orbitals, and one of lower symmetry may lie below this one. In our tests in HSE06 one did in four of eight such metals, by 0.04 to 0.21 eV per atom. Opposed spins can themselves lower the symmetry and reach such a state, so the difference between the two orders may be off by as much."]}, "notes": ["In a magnetic alloy or element, r²SCAN0 has several states of the d orbitals, and one of lower symmetry may lie below this one. In our tests in HSE06 one did in four of eight such metals, by 0.04 to 0.21 eV per atom. Opposed spins can themselves lower the symmetry and reach such a state, so the difference between the two orders may be off by as much.", "r²SCAN0 began from r²SCAN's result, and ran on a coarser k-mesh. Its energy is corrected to the usual mesh by the change that r²SCAN shows between the two, which in a metal leaves it uncertain by 5 to 20 meV per atom."], "values": {"volume_Å3_per_atom": 13.26, "density_g_per_cm3": 10.32, "formation_energy_eV_per_atom": -0.46, "band_gap_eV": 0.0, "magnetic_order": "antiferromagnetic", "net_spin_moment_μB_per_formula_unit": 0.0, "largest_atomic_spin_moment_μB": 3.92}, "structure": {"cell": {"a": 5.965}, "sites": [["Ru", "8c", 0.25, 0.25, 0.25], ["Mn", "4a", 0, 0, 0], ["Ge", "4b", 0.5, 0.5, 0.5]], "relaxed_in": "r²SCAN0", "starting_structure": "a calculated one from the Materials Cloud three-dimensional crystals database, as copied in the data set Massive Atomic Diversity", "before_relaxation": {"space_group": "Fm-3m", "cell": {"a": 5.924}, "sites": [["Ru", "8c", 0.25, 0.25, 0.25], ["Mn", "4a", 0, 0, 0], ["Ge", "4b", 0.5, 0.5, 0.5]]}}, "notes_on_the_results": {"notes": ["Relaxed Ru₂MnGe: space group Fm-3m, 4 atoms in the primitive cell, 13.26 Å³ per atom, 10.32 g/cm³", "Neighbours: Ru has 4 Mn at 2.58 Å, 4 Ge at 2.58 Å and 6 Ru at 2.98 Å. Mn has 8 Ru at 2.58 Å and 6 Ge at 2.98 Å. Ge has 8 Ru at 2.58 Å and 6 Mn at 2.98 Å.", "Formation energy: −0.460 eV per atom, from hcp Ru (space group P6_3/mmc), antiferromagnetic δ-Mn (space group Im-3m, not its usual form) and Ge (space group Fd-3m).", "Magnetism: antiferromagnetic, with no net moment. Spins are opposed in half of the Mn–Mn pairs at 4.22 Å and in all at 5.96 Å. The spins form alternating (111) layers, 3.4 Å apart. The moments within atomic spheres, whose radii are about 0.4 of each atom's shortest bond and so grow with it, are Ru ±0.06, Mn ±3.92 μB. r²SCAN searched the magnetic orders from four collinear starts, and its best with opposed spins was then relaxed in r²SCAN0, as were parallel spins. In r²SCAN0 it lies 241 meV per Mn below them, give or take 80 on these k-meshes. In r²SCAN itself, the best order with opposed spins lies 77 meV per Mn below parallel spins.", "This order strains the crystal by up to 0.3%, which is averaged out in the structure above.", "r²SCAN had relaxed the crystal to 13.31 Å³ per atom.", "Band gap (r²SCAN0): none, so it is a metal."]}, "run_times": {"this_calculation": ["r²SCAN single point, 12 runs (spin-polarised): from 3 s (4 atoms, 6×6×6 k-mesh) to 16 s (8 atoms, 864 k-points) on 4 vCPUs (AMD EPYC), summing to 92 s.", "r²SCAN relaxation (4 atoms, 9×9×9 k-mesh, spin-polarised, 4 steps): 8 s on 4 vCPUs (AMD EPYC).", "r²SCAN relaxation, 2 runs (spin-polarised, 5 steps): 9 s (4 atoms, 16×16×16 k-mesh) and 10 s (8 atoms, 392 k-points) on 16 vCPUs (AMD EPYC).", "r²SCAN0 single point, 4 runs (spin-polarised): from 50 s (4 atoms, 8×8×8 k-mesh) to 8.1 min (8 atoms, 256 k-points) on 16 vCPUs, summing to 15 min.", "r²SCAN0 relaxation, 2 runs (spin-polarised): 6.0 min (4 atoms, 8×8×8 k-mesh, 4 steps) and 11 min (8 atoms, 256 k-points, 5 steps) on 16 vCPUs.", "Together these used 8.7 vCPU-hours."]}}